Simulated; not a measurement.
{"series": "Exchange of hydroxide, oxide or water for C₃H₄O₄, to give Nb(V) with 1 × malonate, at a net charge of q", "what_changes": "the net charge q, by protons", "about": "These values are gathered from the members' own records, and the series may have further members that aren't given here. A pair of members is compared in the methods that have both. The methods disagree on it if two put it in opposite orders, each by more than any stated margin, and it's otherwise too close to tell if one is within that margin. Signs are counted likewise. A percentage is null where the mean size is within the margin. Agreement between methods doesn't show that they're right.", "quantities": [{"quantity": "log₁₀ K of exchange, with 12 outer waters", "methods_and_checks": ["Single points in def2-TZVPD and SMD water, with any CCSD(T) in a local approximation (DLPNO) and near its basis limit, on B3LYP-D4's structures and vibrations of the lowest forms that a learned potential proposed, at 25 °C. Any CCSD(T) has ωB97M-V's outer waters. All methods share their arrangements, which scatter by about 6 kJ/mol a solute, so small differences between members may be chance. We found too few measured constants of this sort to check it. As a rough guide, this is the check of our binding constants. Against 553 binding constants that were measured, or follow from measured constants, ωB97M-V's values with 12 outer waters were 2.5 powers of ten off on average (50% of their mean size), with a mean error of +1.8.", "The local approximation can err more for a metal's oxo ions than for other species. On seven such reactions it was within 0.04 eV of canonical CCSD(T) for four, and off by 1.0, 2.2 and 2.3 powers of ten for the rest, the last being for HMnO₄'s pKa with no outer waters, which it puts at −2.0 against the canonical −4.3 (about 50% off)."], "members": [{"member": "q = 0", "note": "[NbO(OH)₃(H₂O)₂] + C₃H₄O₄ ⇌ [NbO(C₃H₂O₄)(OH)(H₂O)₂] + 2 H₂O.", "ωB97M-V": 5.1, "PBE0-D3(BJ)": 6.4, "r²SCAN-D4": 4.8, "CCSD(T)": 5.8}, {"member": "q = −1", "note": "[NbO(OH)₄(H₂O)]⁻ + C₃H₄O₄ ⇌ [NbO(C₃H₂O₄)(OH)₂(H₂O)]⁻ + 2 H₂O.", "ωB97M-V": 10.3, "PBE0-D3(BJ)": 10.2, "r²SCAN-D4": 8.9, "CCSD(T)": 11.0}], "agreement": {"margin": 0.5, "all methods": {"on_each_member's_sign": {"agree": 2, "disagree": 0}, "on_each_pair's_order": {"agree": 1, "disagree": 0}}, "PBE0-D3(BJ) against ωB97M-V": {"on_each_member's_sign": {"agree": 2, "disagree": 0}, "on_each_pair's_order": {"agree": 1, "disagree": 0}, "mean_difference": 0.6, "mean_absolute_difference_as_percent_of_the_mean_size": 9.1, "mean_absolute_difference_in_changes_between_members_as_percent_of_their_mean_size": 26.9}, "r²SCAN-D4 against ωB97M-V": {"on_each_member's_sign": {"agree": 2, "disagree": 0}, "on_each_pair's_order": {"agree": 1, "disagree": 0}, "mean_difference": -0.85, "mean_absolute_difference_as_percent_of_the_mean_size": 11.0, "mean_absolute_difference_in_changes_between_members_as_percent_of_their_mean_size": 21.2}, "CCSD(T) against ωB97M-V": {"on_each_member's_sign": {"agree": 2, "disagree": 0}, "on_each_pair's_order": {"agree": 1, "disagree": 0}, "mean_difference": 0.7, "mean_absolute_difference_as_percent_of_the_mean_size": 9.1, "mean_absolute_difference_in_changes_between_members_as_percent_of_their_mean_size": 0.0}}}, {"quantity": "log₁₀ K of exchange, with no outer waters", "methods_and_checks": ["Single points in def2-TZVPD and SMD water, with any CCSD(T) in a local approximation (DLPNO) and near its basis limit, on B3LYP-D4's structures and vibrations of the lowest forms that a learned potential proposed, at 25 °C. Each species' form was chosen by ωB97M-V, allowing for outer waters, and so needn't be its lowest without them, or in another method. We found too few measured constants of this sort to check it. As a rough guide, this is the check of our binding constants. Against 553 binding constants that were measured, or follow from measured constants, ωB97M-V's values with no outer waters were 9.3 powers of ten off on average (185% of their mean size), with a mean error of +9.3.", "The local approximation can err more for a metal's oxo ions than for other species. On seven such reactions it was within 0.04 eV of canonical CCSD(T) for four, and off by 1.0, 2.2 and 2.3 powers of ten for the rest, the last being for HMnO₄'s pKa with no outer waters, which it puts at −2.0 against the canonical −4.3 (about 50% off)."], "members": [{"member": "q = 0", "note": "[NbO(OH)₃(H₂O)₂] + C₃H₄O₄ ⇌ [NbO(C₃H₂O₄)(OH)(H₂O)₂] + 2 H₂O.", "ωB97M-V": 4.0, "PBE0-D3(BJ)": 4.6, "r²SCAN-D4": 3.8, "LC-ωPBE-D3(BJ)": 5.0, "CCSD(T)": 4.7}, {"member": "q = −1", "note": "[NbO(OH)₄(H₂O)]⁻ + C₃H₄O₄ ⇌ [NbO(C₃H₂O₄)(OH)₂(H₂O)]⁻ + 2 H₂O.", "ωB97M-V": 13.1, "PBE0-D3(BJ)": 13.7, "r²SCAN-D4": 12.9, "LC-ωPBE-D3(BJ)": 14.0, "CCSD(T)": 13.8}], "agreement": {"margin": 0.5, "all methods": {"on_each_member's_sign": {"agree": 2, "disagree": 0}, "on_each_pair's_order": {"agree": 1, "disagree": 0}}, "PBE0-D3(BJ) against ωB97M-V": {"on_each_member's_sign": {"agree": 2, "disagree": 0}, "on_each_pair's_order": {"agree": 1, "disagree": 0}, "mean_difference": 0.6, "mean_absolute_difference_as_percent_of_the_mean_size": 7.0, "mean_absolute_difference_in_changes_between_members_as_percent_of_their_mean_size": 0.0}, "r²SCAN-D4 against ωB97M-V": {"on_each_member's_sign": {"agree": 2, "disagree": 0}, "on_each_pair's_order": {"agree": 1, "disagree": 0}, "mean_difference": -0.2, "mean_absolute_difference_as_percent_of_the_mean_size": 2.3, "mean_absolute_difference_in_changes_between_members_as_percent_of_their_mean_size": 0.0}, "LC-ωPBE-D3(BJ) against ωB97M-V": {"on_each_member's_sign": {"agree": 2, "disagree": 0}, "on_each_pair's_order": {"agree": 1, "disagree": 0}, "mean_difference": 0.95, "mean_absolute_difference_as_percent_of_the_mean_size": 11.1, "mean_absolute_difference_in_changes_between_members_as_percent_of_their_mean_size": 1.1}, "CCSD(T) against ωB97M-V": {"on_each_member's_sign": {"agree": 2, "disagree": 0}, "on_each_pair's_order": {"agree": 1, "disagree": 0}, "mean_difference": 0.7, "mean_absolute_difference_as_percent_of_the_mean_size": 8.2, "mean_absolute_difference_in_changes_between_members_as_percent_of_their_mean_size": 0.0}}}, {"quantity": "the product's shortest bond from the centre to that ligand, in Å", "methods_and_checks": ["B3LYP-D4 in C-PCM water, with no outer waters. Each species' form was chosen by ωB97M-V, allowing for outer waters, and so needn't be its lowest without them, or in another method."], "members": [{"member": "q = 0", "note": "In [NbO(C₃H₂O₄)(OH)(H₂O)₂].", "B3LYP-D4": 2.008}, {"member": "q = −1", "note": "In [NbO(C₃H₂O₄)(OH)₂(H₂O)]⁻.", "B3LYP-D4": 2.106}]}]}